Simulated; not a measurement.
{"material": "amorphous Ge₂Nd₂O₇ on 4H-SiC", "family": "amorphous insulators on GaN and silicon carbide", "design": {"channel": "4H-SiC", "host": "Ge", "guest": "Nd", "share": 0.5, "nitrogen": 0}, "what": "one periodic stack of amorphous Ge₂Nd₂O₇ and 4H-SiC(0001), with two interfaces", "formula": "Nd18C120Ge18H24O75Si120", "method": "Quenched from the melt with the learned potential PET-MAD, and partly relaxed in r²SCAN (our DFT code) with the channel's inner planes held. The barriers use this stack's line-up, HSE06 edges for the channel, and dielectric-dependent PBE0 edges for the vibrating glass. The channel is two mirrored halves, whose backs are capped with hydrogen and face each other across a gap.", "check_against_measurements": {"summary": "Barriers for holes were compared with 18 photoemission values from three groups, mostly of simple oxides on GaN. A change of insulator within one group's values was 0.63 eV off, against 1.03 eV for predicting no change, but among the metal oxides alone it was hardly better than predicting no change. Barriers for electrons failed the same check (1.6 eV off, no better than no change), and oxynitrides, the interface's own dipole and the other properties are unchecked.", "properties": {"barrier for holes": {"bar": "missed, with an error in a change of 0.63 eV, where 0.5 was allowed and predicting no change gives 1.03", "least_change_taken_as_resolved": "0.65 eV"}}, "failed": {"barrier for electrons": "an error in a change of 1.63 eV, against a bar of 0.50 and 1.60 for predicting no change"}}, "known_limit": "Against 12 measured cases on GaN and SiC, ten of this method's conduction edges were within about 0.8 eV, as often high as low. MgO's was about 3 eV too low, and that of an oxide of Al and Ti 1.5 eV too high. So a change in the barrier for electrons between insulators was no better than predicting none. Where our DFT code holds a lanthanide's 4f shell in the core, it uses pslibrary's PAW files with an added f projector. That projector was set by agreement with VASP, so a repeat in VASP isn't wholly independent.", "caveats": ["The learned potential treated Nd as La. DFT has Nd with its 4f shell in the core, so the edges leave out any 4f levels.", "By our own rule, a cell is partly crystallised if its cations' strongest Bragg peak is over half a perfect crystal's. Glassy ones have 0.15 to 0.4 of it, and some lie between.", "The hybrid's gaps of these glasses can miss those of real films by about 2 eV either way. Silica's is 9.9 eV against a measured 8.9 (Afanas'ev and Stesmans, 2000), and MgO's barriers on GaN are 2.3 eV for holes and 0.1 for electrons, against a measured 1.2 and 2.8 (Supardan and colleagues, 2019)."], "quench_ps": 13.8, "partly_crystallised": false, "strongest_bragg_peak_of_the_cations": 0.298, "barriers_ev": {"electrons": null, "holes": null}, "r2scan_gap_at_one_k_point_ev": 0.0, "largest_force_left_ev_angstrom": 0.053, "structure_from_learned_potential": {"lattice_angstrom": [[9.228, 5.328, 0.0], [-9.228, 5.328, 0.0], [0.0, 0.0, 46.656]], "sites_fractional": [["Si", 0.0034, 0.5003, 0.5873], ["Si", 0.1622, 0.8341, 0.5868], ["Si", 0.9987, 0.003, 0.5869], ["Si", 0.1659, 0.3379, 0.5865], ["Si", 0.3349, 0.6698, 0.5873], ["Si", 0.3346, 0.1663, 0.5888], ["Si", 0.4988, 0.4981, 0.5879], ["Si", 0.6679, 0.835, 0.59], ["Si", 0.5048, 0.0041, 0.5888], ["Si", 0.6696, 0.3375, 0.5886], ["Si", 0.8365, 0.6712, 0.5867], ["Si", 0.8347, 0.1703, 0.5876], ["C", 0.1675, 0.669, 0.574], ["C", 0.3337, 0.9991, 0.5747], ["C", 0.1674, 0.1697, 0.5746], ["C", 0.3339, 0.5029, 0.5736], ["C", 0.502, 0.8353, 0.5749], ["C", 0.5005, 0.3328, 0.5743], ["C", 0.6673, 0.6679, 0.5747], ["C", 0.8321, 0.001, 0.5743], ["C", 0.6678, 0.1699, 0.5741], ["C", 0.8378, 0.504, 0.5743], ["C", 0.9999, 0.8376, 0.5729], ["C", 0.0003, 0.3355, 0.5729], ["Si", 0.1669, 0.667, 0.5335], ["Si", 0.3338, 0.0, 0.534], ["Si", 0.1669, 0.1673, 0.5338], ["Si", 0.3336, 0.5006, 0.5334], ["Si", 0.5006, 0.8337, 0.5341], ["Si", 0.5, 0.3329, 0.534], ["Si", 0.6666, 0.6671, 0.5341], ["Si", 0.8326, 0.9997, 0.5339], ["Si", 0.6665, 0.1671, 0.5339], ["Si", 0.834, 0.5004, 0.5337], ["Si", 0.9998, 0.8341, 0.533], ["Si", 0.9997, 0.3336, 0.5331], ["C", 0.1667, 0.5, 0.52], ["C", 0.3333, 0.8333, 0.52], ["C", 0.1667, 1.0, 0.52], ["C", 0.3333, 0.3333, 0.52], ["C", 0.5, 0.6667, 0.52], ["C", 0.5, 0.1667, 0.52], ["C", 0.6667, 0.5, 0.52], ["C", 0.8333, 0.8333, 0.52], ["C", 0.6667, 1.0, 0.52], ["C", 0.8333, 0.3333, 0.52], ["C", 0.0, 0.6667, 0.52], ["C", 0.0, 0.1667, 0.52], ["Si", 0.1667, 0.5, 0.4794], ["Si", 0.3333, 0.8333, 0.4794], ["Si", 0.1667, 1.0, 0.4794], ["Si", 0.3333, 0.3333, 0.4794], ["Si", 0.5, 0.6667, 0.4794], ["Si", 0.5, 0.1667, 0.4794], ["Si", 0.6667, 0.5, 0.4794], ["Si", 0.8333, 0.8333, 0.4794], ["Si", 0.6667, 1.0, 0.4794], ["Si", 0.8333, 0.3333, 0.4794], ["Si", 0.0, 0.6667, 0.4794], ["Si", 0.0, 0.1667, 0.4794], ["C", 0.1667, 0.6667, 0.4659], ["C", 0.3333, 0.0, 0.4659], ["C", 0.1667, 0.1667, 0.4659], ["C", 0.3333, 0.5, 0.4659], ["C", 0.5, 0.8333, 0.4659], ["C", 0.5, 0.3333, 0.4659], ["C", 0.6667, 0.6667, 0.4659], ["C", 0.8333, 0.0, 0.4659], ["C", 0.6667, 0.1667, 0.4659], ["C", 0.8333, 0.5, 0.4659], ["C", 0.0, 0.8333, 0.4659], ["C", 0.0, 0.3333, 0.4659], ["Si", 0.1667, 0.6667, 0.4255], ["Si", 0.3333, 0.0, 0.4255], ["Si", 0.1667, 0.1667, 0.4255], ["Si", 0.3333, 0.5, 0.4255], ["Si", 0.5, 0.8333, 0.4255], ["Si", 0.5, 0.3333, 0.4255], ["Si", 0.6667, 0.6667, 0.4255], ["Si", 0.8333, 0.0, 0.4255], ["Si", 0.6667, 0.1667, 0.4255], ["Si", 0.8333, 0.5, 0.4255], ["Si", 0.0, 0.8333, 0.4255], ["Si", 0.0, 0.3333, 0.4255], ["C", 1.0, 0.5, 0.4121], ["C", 0.1667, 0.8333, 0.4121], ["C", 0.0, 0.0, 0.4121], ["C", 0.1667, 0.3333, 0.4121], ["C", 0.3333, 0.6667, 0.4121], ["C", 0.3333, 0.1667, 0.4121], ["C", 0.5, 0.5, 0.4121], ["C", 0.6667, 0.8333, 0.4121], ["C", 0.5, 1.0, 0.4121], ["C", 0.6667, 0.3333, 0.4121], ["C", 0.8333, 0.6667, 0.4121], ["C", 0.8333, 0.1667, 0.4121], ["Si", 1.0, 0.5, 0.3715], ["Si", 0.1667, 0.8333, 0.3715], ["Si", 0.0, 0.0, 0.3715], ["Si", 0.1667, 0.3333, 0.3715], ["Si", 0.3333, 0.6667, 0.3715], ["Si", 0.3333, 0.1667, 0.3715], ["Si", 0.5, 0.5, 0.3715], ["Si", 0.6667, 0.8333, 0.3715], ["Si", 0.5, 1.0, 0.3715], ["Si", 0.6667, 0.3333, 0.3715], ["Si", 0.8333, 0.6667, 0.3715], ["Si", 0.8333, 0.1667, 0.3715], ["C", 0.1667, 0.6667, 0.358], ["C", 0.3333, 0.0, 0.358], ["C", 0.1667, 0.1667, 0.358], ["C", 0.3333, 0.5, 0.358], ["C", 0.5, 0.8333, 0.358], ["C", 0.5, 0.3333, 0.358], ["C", 0.6667, 0.6667, 0.358], ["C", 0.8333, 0.0, 0.358], ["C", 0.6667, 0.1667, 0.358], ["C", 0.8333, 0.5, 0.358], ["C", 0.0, 0.8333, 0.358], ["C", 0.0, 0.3333, 0.358], ["H", 0.1667, 0.6667, 0.3351], ["H", 0.3333, 0.0, 0.3351], ["H", 0.1667, 0.1667, 0.3351], ["H", 0.3333, 0.5, 0.3351], ["H", 0.5, 0.8333, 0.3351], ["H", 0.5, 0.3333, 0.3351], ["H", 0.6667, 0.6667, 0.3351], ["H", 0.8333, 0.0, 0.3351], ["H", 0.6667, 0.1667, 0.3351], ["H", 0.8333, 0.5, 0.3351], ["H", 0.0, 0.8333, 0.3351], ["H", 0.0, 0.3333, 0.3351], ["Si", 0.9975, 0.5008, 0.9998], ["Si", 0.1671, 0.8345, 0.9994], ["Si", 0.001, 0.003, 0.9981], ["Si", 0.1671, 0.3349, 0.9988], ["Si", 0.3327, 0.6671, 0.0001], ["Si", 0.3292, 0.1653, 0.9995], ["Si", 0.503, 0.5031, 0.9977], ["Si", 0.6659, 0.8352, 0.0002], ["Si", 0.4988, 0.0028, 0.0017], ["Si", 0.6632, 0.3337, 0.0011], ["Si", 0.836, 0.6726, 0.9989], ["Si", 0.8321, 0.1744, 0.9995], ["C", 0.1655, 0.6661, 0.013], ["C", 0.3326, 0.0013, 0.014], ["C", 0.1649, 0.1677, 0.0133], ["C", 0.3352, 0.5018, 0.0125], ["C", 0.4995, 0.8346, 0.0141], ["C", 0.4974, 0.3343, 0.013], ["C", 0.6675, 0.6697, 0.0129], ["C", 0.8328, 0.0042, 0.0119], ["C", 0.6656, 0.1689, 0.0143], ["C", 0.8315, 0.5023, 0.0132], ["C", 0.0012, 0.8371, 0.0132], ["C", 0.0001, 0.3358, 0.0135], ["Si", 0.1662, 0.6662, 0.0536], ["Si", 0.3328, 0.0003, 0.054], ["Si", 0.1662, 0.1665, 0.0535], ["Si", 0.3338, 0.5001, 0.0533], ["Si", 0.4999, 0.8331, 0.0542], ["Si", 0.4992, 0.3336, 0.0536], ["Si", 0.6667, 0.667, 0.0535], ["Si", 0.8337, 0.0009, 0.0533], ["Si", 0.6667, 0.1672, 0.0543], ["Si", 0.8332, 0.5007, 0.0537], ["Si", 0.0003, 0.8343, 0.0534], ["Si", 0.0002, 0.3337, 0.0537], ["C", 0.1667, 0.5, 0.0673], ["C", 0.3333, 0.8333, 0.0673], ["C", 0.1667, 1.0, 0.0673], ["C", 0.3333, 0.3333, 0.0673], ["C", 0.5, 0.6667, 0.0673], ["C", 0.5, 0.1667, 0.0673], ["C", 0.6667, 0.5, 0.0673], ["C", 0.8333, 0.8333, 0.0673], ["C", 0.6667, 1.0, 0.0673], ["C", 0.8333, 0.3333, 0.0673], ["C", 0.0, 0.6667, 0.0673], ["C", 0.0, 0.1667, 0.0673], ["Si", 0.1667, 0.5, 0.1079], ["Si", 0.3333, 0.8333, 0.1079], ["Si", 0.1667, 1.0, 0.1079], ["Si", 0.3333, 0.3333, 0.1079], ["Si", 0.5, 0.6667, 0.1079], ["Si", 0.5, 0.1667, 0.1079], ["Si", 0.6667, 0.5, 0.1079], ["Si", 0.8333, 0.8333, 0.1079], ["Si", 0.6667, 1.0, 0.1079], ["Si", 0.8333, 0.3333, 0.1079], ["Si", 0.0, 0.6667, 0.1079], ["Si", 0.0, 0.1667, 0.1079], ["C", 0.1667, 0.6667, 0.1215], ["C", 0.3333, 0.0, 0.1215], ["C", 0.1667, 0.1667, 0.1215], ["C", 0.3333, 0.5, 0.1215], ["C", 0.5, 0.8333, 0.1215], ["C", 0.5, 0.3333, 0.1215], ["C", 0.6667, 0.6667, 0.1215], ["C", 0.8333, 0.0, 0.1215], ["C", 0.6667, 0.1667, 0.1215], ["C", 0.8333, 0.5, 0.1215], ["C", 0.0, 0.8333, 0.1215], ["C", 0.0, 0.3333, 0.1215], ["Si", 0.1667, 0.6667, 0.1619], ["Si", 0.3333, 0.0, 0.1619], ["Si", 0.1667, 0.1667, 0.1619], ["Si", 0.3333, 0.5, 0.1619], ["Si", 0.5, 0.8333, 0.1619], ["Si", 0.5, 0.3333, 0.1619], ["Si", 0.6667, 0.6667, 0.1619], ["Si", 0.8333, 0.0, 0.1619], ["Si", 0.6667, 0.1667, 0.1619], ["Si", 0.8333, 0.5, 0.1619], ["Si", 0.0, 0.8333, 0.1619], ["Si", 0.0, 0.3333, 0.1619], ["C", 1.0, 0.5, 0.1753], ["C", 0.1667, 0.8333, 0.1753], ["C", 0.0, 0.0, 0.1753], ["C", 0.1667, 0.3333, 0.1753], ["C", 0.3333, 0.6667, 0.1753], ["C", 0.3333, 0.1667, 0.1753], ["C", 0.5, 0.5, 0.1753], ["C", 0.6667, 0.8333, 0.1753], ["C", 0.5, 1.0, 0.1753], ["C", 0.6667, 0.3333, 0.1753], ["C", 0.8333, 0.6667, 0.1753], ["C", 0.8333, 0.1667, 0.1753], ["Si", 1.0, 0.5, 0.2159], ["Si", 0.1667, 0.8333, 0.2159], ["Si", 0.0, 0.0, 0.2159], ["Si", 0.1667, 0.3333, 0.2159], ["Si", 0.3333, 0.6667, 0.2159], ["Si", 0.3333, 0.1667, 0.2159], ["Si", 0.5, 0.5, 0.2159], ["Si", 0.6667, 0.8333, 0.2159], ["Si", 0.5, 1.0, 0.2159], ["Si", 0.6667, 0.3333, 0.2159], ["Si", 0.8333, 0.6667, 0.2159], ["Si", 0.8333, 0.1667, 0.2159], ["C", 0.1667, 0.6667, 0.2294], ["C", 0.3333, 0.0, 0.2294], ["C", 0.1667, 0.1667, 0.2294], ["C", 0.3333, 0.5, 0.2294], ["C", 0.5, 0.8333, 0.2294], ["C", 0.5, 0.3333, 0.2294], ["C", 0.6667, 0.6667, 0.2294], ["C", 0.8333, 0.0, 0.2294], ["C", 0.6667, 0.1667, 0.2294], ["C", 0.8333, 0.5, 0.2294], ["C", 0.0, 0.8333, 0.2294], ["C", 0.0, 0.3333, 0.2294], ["H", 0.1667, 0.6667, 0.2523], ["H", 0.3333, 0.0, 0.2523], ["H", 0.1667, 0.1667, 0.2523], ["H", 0.3333, 0.5, 0.2523], ["H", 0.5, 0.8333, 0.2523], ["H", 0.5, 0.3333, 0.2523], ["H", 0.6667, 0.6667, 0.2523], ["H", 0.8333, 0.0, 0.2523], ["H", 0.6667, 0.1667, 0.2523], ["H", 0.8333, 0.5, 0.2523], ["H", 0.0, 0.8333, 0.2523], ["H", 0.0, 0.3333, 0.2523], ["Nd", 0.1555, 0.9628, 0.9296], ["Nd", 0.3973, 0.9447, 0.8147], ["O", 0.6893, 0.3572, 0.6226], ["O", 0.9717, 0.9435, 0.7244], ["Nd", 0.0058, 0.1924, 0.9303], ["O", 0.4883, 0.4933, 0.6221], ["O", 0.2057, 0.2193, 0.7127], ["O", 0.5529, 0.1867, 0.82], ["Ge", 0.4005, 0.9289, 0.896], ["Nd", 0.3279, 0.915, 0.6569], ["Nd", 0.1629, 0.5145, 0.8335], ["O", 0.0425, 0.5359, 0.8757], ["O", 0.9426, 0.9652, 0.8131], ["Ge", 0.0799, 0.9534, 0.7949], ["Ge", 0.0153, 0.13, 0.7174], ["O", 0.9993, 0.0071, 0.9632], ["O", 0.7449, 0.2373, 0.7663], ["O", 0.8863, 0.6416, 0.8759], ["Nd", 0.8313, 0.4969, 0.6577], ["O", 0.3964, 0.1389, 0.6821], ["O", 0.7155, 0.2727, 0.681], ["O", 0.6501, 0.8349, 0.9638], ["O", 0.7315, 0.3244, 0.8663], ["O", 0.5721, 0.454, 0.8443], ["Ge", 0.5882, 0.1272, 0.7475], ["O", 0.9334, 0.1769, 0.8468], ["O", 0.0174, 0.7738, 0.7868], ["O", 0.8756, 0.3169, 0.9133], ["O", 0.5354, 0.5293, 0.9019], ["O", 0.5029, 0.9972, 0.9663], ["O", 0.217, 0.7924, 0.9002], ["O", 0.0887, 0.9125, 0.8717], ["Ge", 0.0871, 0.7419, 0.8705], ["O", 0.8426, 0.1763, 0.6218], ["O", 0.1866, 0.2953, 0.8046], ["O", 0.8507, 0.7521, 0.6711], ["O", 0.5138, 0.0065, 0.6235], ["O", 0.5179, 0.5059, 0.9632], ["O", 0.9816, 0.4938, 0.9646], ["Ge", 0.5387, 0.8325, 0.718], ["O", 0.2394, 0.0627, 0.8176], ["Nd", 0.2094, 0.4434, 0.7592], ["Ge", 0.838, 0.7768, 0.7094], ["Ge", 0.3175, 0.2417, 0.7926], ["O", 0.9481, 0.131, 0.6837], ["O", 0.3263, 0.1536, 0.6231], ["O", 0.8453, 0.6362, 0.7254], ["Nd", 0.7238, 0.061, 0.6604], ["O", 0.2787, 0.4742, 0.6685], ["O", 0.3242, 0.6661, 0.6232], ["O", 0.409, 0.0808, 0.9108], ["Nd", 0.4631, 0.3184, 0.9296], ["O", 0.4781, 0.949, 0.8628], ["O", 0.1243, 0.9552, 0.6686], ["Ge", 0.8239, 0.3657, 0.9464], ["O", 0.5978, 0.0274, 0.7173], ["O", 0.7935, 0.4837, 0.8123], ["O", 0.5435, 0.2539, 0.7306], ["Ge", 0.6583, 0.3525, 0.8346], ["O", 0.8499, 0.9594, 0.9034], ["Ge", 0.2046, 0.6488, 0.7067], ["Nd", 0.2229, 0.2203, 0.6589], ["O", 0.6353, 0.9362, 0.8113], ["O", 0.7741, 0.474, 0.921], ["O", 0.5929, 0.449, 0.6803], ["O", 0.6749, 0.7838, 0.7059], ["O", 0.13, 0.6058, 0.6708], ["O", 0.8554, 0.6876, 0.6221], ["Nd", 0.7398, 0.7177, 0.9257], ["O", 0.1642, 0.3332, 0.9645], ["O", 0.1767, 0.7475, 0.8382], ["O", 0.1738, 0.8367, 0.9653], ["O", 0.3228, 0.1572, 0.9649], ["O", 0.2433, 0.8267, 0.7075], ["Nd", 0.2553, 0.0295, 0.7267], ["O", 0.4205, 0.0172, 0.7641], ["O", 0.84, 0.6863, 0.9645], ["O", 0.1608, 0.3508, 0.6217], ["Ge", 0.862, 0.4583, 0.8891], ["O", 0.1364, 0.8261, 0.622], ["Nd", 0.5419, 0.6391, 0.66], ["O", 0.6607, 0.3229, 0.9656], ["Ge", 0.1821, 0.5128, 0.6425], ["O", 0.2027, 0.1915, 0.9061], ["O", 0.5086, 0.865, 0.9146], ["O", 0.3478, 0.6842, 0.9646], ["Ge", 0.5007, 0.5436, 0.866], ["O", 0.5905, 0.8547, 0.7555], ["Ge", 0.5643, 0.2831, 0.6928], ["Nd", 0.8848, 0.1562, 0.7952], ["O", 0.3651, 0.6763, 0.7969], ["O", 0.0789, 0.5297, 0.7313], ["Ge", 0.4944, 0.8432, 0.9517], ["O", 0.9963, 0.997, 0.6227], ["O", 0.9909, 0.2095, 0.7478], ["O", 0.0362, 0.434, 0.7894], ["O", 0.0207, 0.4998, 0.6229], ["Ge", 0.5555, 0.7735, 0.7898], ["Nd", 0.1337, 0.143, 0.8577], ["Nd", 0.7192, 0.9853, 0.8668], ["O", 0.3644, 0.658, 0.7226], ["Ge", 0.9913, 0.8526, 0.6428], ["O", 0.1648, 0.0861, 0.768], ["Nd", 0.801, 0.7029, 0.8271], ["Nd", 0.8903, 0.5156, 0.7641], ["O", 0.828, 0.198, 0.9645], ["O", 0.6392, 0.6717, 0.793], ["O", 0.4956, 0.8336, 0.6792], ["O", 0.6262, 0.7271, 0.8581], ["O", 0.318, 0.4593, 0.8585], ["O", 0.6673, 0.8355, 0.6248]]}, "structure_after_r2scan": {"lattice_angstrom": [[9.228, 5.328, 0.0], [-9.228, 5.328, 0.0], [0.0, 0.0, 46.656]], "sites_fractional": [["Si", 0.0041, 0.4979, 0.5877], ["Si", 0.1637, 0.8314, 0.5871], ["Si", 0.9991, 0.9997, 0.5877], ["Si", 0.1658, 0.334, 0.5869], ["Si", 0.3346, 0.6667, 0.5878], ["Si", 0.335, 0.165, 0.5891], ["Si", 0.5001, 0.4968, 0.5881], ["Si", 0.668, 0.8321, 0.591], ["Si", 0.505, 0.0021, 0.5897], ["Si", 0.67, 0.3361, 0.5887], ["Si", 0.8372, 0.6683, 0.587], ["Si", 0.835, 0.1681, 0.5886], ["C", 0.1676, 0.6662, 0.5741], ["C", 0.3339, 0.9969, 0.5749], ["C", 0.1662, 0.1662, 0.5748], ["C", 0.3331, 0.4996, 0.5739], ["C", 0.5016, 0.8323, 0.5754], ["C", 0.4998, 0.3301, 0.5741], ["C", 0.6675, 0.6655, 0.5749], ["C", 0.8317, 0.9978, 0.5749], ["C", 0.6669, 0.1667, 0.5744], ["C", 0.8376, 0.5011, 0.5743], ["C", 0.0003, 0.8348, 0.5732], ["C", 0.9994, 0.3319, 0.5733], ["Si", 0.1672, 0.6669, 0.5336], ["Si", 0.3343, 1.0, 0.5342], ["Si", 0.1669, 0.1669, 0.534], ["Si", 0.3337, 0.5004, 0.5337], ["Si", 0.5009, 0.8337, 0.5344], ["Si", 0.5003, 0.3329, 0.534], ["Si", 0.6671, 0.6673, 0.5342], ["Si", 0.8329, 0.9996, 0.5343], ["Si", 0.6668, 0.1669, 0.5341], ["Si", 0.8345, 0.5004, 0.5338], ["Si", 0.0003, 0.8341, 0.5333], ["Si", 0.9999, 0.3333, 0.5334], ["C", 0.1667, 0.5, 0.52], ["C", 0.3333, 0.8333, 0.52], ["C", 0.1667, 1.0, 0.52], ["C", 0.3333, 0.3333, 0.52], ["C", 0.5, 0.6667, 0.52], ["C", 0.5, 0.1667, 0.52], ["C", 0.6667, 0.5, 0.52], ["C", 0.8333, 0.8333, 0.52], ["C", 0.6667, 1.0, 0.52], ["C", 0.8333, 0.3333, 0.52], ["C", 0.0, 0.6667, 0.52], ["C", 0.0, 0.1667, 0.52], ["Si", 0.1667, 0.5, 0.4794], ["Si", 0.3333, 0.8333, 0.4794], ["Si", 0.1667, 1.0, 0.4794], ["Si", 0.3333, 0.3333, 0.4794], ["Si", 0.5, 0.6667, 0.4794], ["Si", 0.5, 0.1667, 0.4794], ["Si", 0.6667, 0.5, 0.4794], ["Si", 0.8333, 0.8333, 0.4794], ["Si", 0.6667, 1.0, 0.4794], ["Si", 0.8333, 0.3333, 0.4794], ["Si", 0.0, 0.6667, 0.4794], ["Si", 0.0, 0.1667, 0.4794], ["C", 0.1667, 0.6667, 0.4659], ["C", 0.3333, 0.0, 0.4659], ["C", 0.1667, 0.1667, 0.4659], ["C", 0.3333, 0.5, 0.4659], ["C", 0.5, 0.8333, 0.4659], ["C", 0.5, 0.3333, 0.4659], ["C", 0.6667, 0.6667, 0.4659], ["C", 0.8333, 0.0, 0.4659], ["C", 0.6667, 0.1667, 0.4659], ["C", 0.8333, 0.5, 0.4659], ["C", 0.0, 0.8333, 0.4659], ["C", 0.0, 0.3333, 0.4659], ["Si", 0.1667, 0.6667, 0.4255], ["Si", 0.3333, 0.0, 0.4255], ["Si", 0.1667, 0.1667, 0.4255], ["Si", 0.3333, 0.5, 0.4255], ["Si", 0.5, 0.8333, 0.4255], ["Si", 0.5, 0.3333, 0.4255], ["Si", 0.6667, 0.6667, 0.4255], ["Si", 0.8333, 0.0, 0.4255], ["Si", 0.6667, 0.1667, 0.4255], ["Si", 0.8333, 0.5, 0.4255], ["Si", 0.0, 0.8333, 0.4255], ["Si", 0.0, 0.3333, 0.4255], ["C", 1.0, 0.5, 0.4121], ["C", 0.1667, 0.8333, 0.4121], ["C", 0.0, 0.0, 0.4121], ["C", 0.1667, 0.3333, 0.4121], ["C", 0.3333, 0.6667, 0.4121], ["C", 0.3333, 0.1667, 0.4121], ["C", 0.5, 0.5, 0.4121], ["C", 0.6667, 0.8333, 0.4121], ["C", 0.5, 1.0, 0.4121], ["C", 0.6667, 0.3333, 0.4121], ["C", 0.8333, 0.6667, 0.4121], ["C", 0.8333, 0.1667, 0.4121], ["Si", 1.0, 0.5, 0.3715], ["Si", 0.1667, 0.8333, 0.3715], ["Si", 0.0, 0.0, 0.3715], ["Si", 0.1667, 0.3333, 0.3715], ["Si", 0.3333, 0.6667, 0.3715], ["Si", 0.3333, 0.1667, 0.3715], ["Si", 0.5, 0.5, 0.3715], ["Si", 0.6667, 0.8333, 0.3715], ["Si", 0.5, 1.0, 0.3715], ["Si", 0.6667, 0.3333, 0.3715], ["Si", 0.8333, 0.6667, 0.3715], ["Si", 0.8333, 0.1667, 0.3715], ["C", 0.1667, 0.6667, 0.358], ["C", 0.3333, 0.0, 0.358], ["C", 0.1667, 0.1667, 0.358], ["C", 0.3333, 0.5, 0.358], ["C", 0.5, 0.8333, 0.358], ["C", 0.5, 0.3333, 0.358], ["C", 0.6667, 0.6667, 0.358], ["C", 0.8333, 0.0, 0.358], ["C", 0.6667, 0.1667, 0.358], ["C", 0.8333, 0.5, 0.358], ["C", 0.0, 0.8333, 0.358], ["C", 0.0, 0.3333, 0.358], ["H", 0.1667, 0.6667, 0.3351], ["H", 0.3333, 0.0, 0.3351], ["H", 0.1667, 0.1667, 0.3351], ["H", 0.3333, 0.5, 0.3351], ["H", 0.5, 0.8333, 0.3351], ["H", 0.5, 0.3333, 0.3351], ["H", 0.6667, 0.6667, 0.3351], ["H", 0.8333, 0.0, 0.3351], ["H", 0.6667, 0.1667, 0.3351], ["H", 0.8333, 0.5, 0.3351], ["H", 0.0, 0.8333, 0.3351], ["H", 0.0, 0.3333, 0.3351], ["Si", 0.9972, 0.5002, 0.9993], ["Si", 0.1676, 0.8345, 0.9987], ["Si", 0.002, 0.0013, 0.9973], ["Si", 0.166, 0.3334, 0.998], ["Si", 0.3323, 0.666, 0.9999], ["Si", 0.3298, 0.1649, 0.9987], ["Si", 0.5033, 0.5012, 0.9973], ["Si", 0.6656, 0.8333, 0.0001], ["Si", 0.4992, 0.0021, 0.0015], ["Si", 0.664, 0.3325, 0.0006], ["Si", 0.836, 0.6713, 0.9982], ["Si", 0.8324, 0.1727, 0.9991], ["C", 0.1646, 0.6646, 0.0128], ["C", 0.3322, 0.0001, 0.0137], ["C", 0.1645, 0.1657, 0.013], ["C", 0.3338, 0.4994, 0.0121], ["C", 0.4989, 0.833, 0.014], ["C", 0.4971, 0.3322, 0.0127], ["C", 0.6665, 0.6676, 0.0128], ["C", 0.8328, 0.0021, 0.0115], ["C", 0.6655, 0.1673, 0.0142], ["C", 0.8307, 0.5007, 0.0131], ["C", 0.0004, 0.8347, 0.0129], ["C", 0.9991, 0.3344, 0.0134], ["Si", 0.1663, 0.6663, 0.0534], ["Si", 0.3331, 0.0006, 0.0537], ["Si", 0.1665, 0.1666, 0.0532], ["Si", 0.3339, 0.4999, 0.053], ["Si", 0.5001, 0.8332, 0.0541], ["Si", 0.4995, 0.3335, 0.0533], ["Si", 0.667, 0.6669, 0.0533], ["Si", 0.8341, 0.0009, 0.053], ["Si", 0.667, 0.1672, 0.0541], ["Si", 0.8333, 0.5008, 0.0535], ["Si", 0.0006, 0.8343, 0.0532], ["Si", 0.0005, 0.3339, 0.0535], ["C", 0.1667, 0.5, 0.0673], ["C", 0.3333, 0.8333, 0.0673], ["C", 0.1667, 1.0, 0.0673], ["C", 0.3333, 0.3333, 0.0673], ["C", 0.5, 0.6667, 0.0673], ["C", 0.5, 0.1667, 0.0673], ["C", 0.6667, 0.5, 0.0673], ["C", 0.8333, 0.8333, 0.0673], ["C", 0.6667, 1.0, 0.0673], ["C", 0.8333, 0.3333, 0.0673], ["C", 0.0, 0.6667, 0.0673], ["C", 0.0, 0.1667, 0.0673], ["Si", 0.1667, 0.5, 0.1079], ["Si", 0.3333, 0.8333, 0.1079], ["Si", 0.1667, 1.0, 0.1079], ["Si", 0.3333, 0.3333, 0.1079], ["Si", 0.5, 0.6667, 0.1079], ["Si", 0.5, 0.1667, 0.1079], ["Si", 0.6667, 0.5, 0.1079], ["Si", 0.8333, 0.8333, 0.1079], ["Si", 0.6667, 1.0, 0.1079], ["Si", 0.8333, 0.3333, 0.1079], ["Si", 0.0, 0.6667, 0.1079], ["Si", 0.0, 0.1667, 0.1079], ["C", 0.1667, 0.6667, 0.1215], ["C", 0.3333, 0.0, 0.1215], ["C", 0.1667, 0.1667, 0.1215], ["C", 0.3333, 0.5, 0.1215], ["C", 0.5, 0.8333, 0.1215], ["C", 0.5, 0.3333, 0.1215], ["C", 0.6667, 0.6667, 0.1215], ["C", 0.8333, 0.0, 0.1215], ["C", 0.6667, 0.1667, 0.1215], ["C", 0.8333, 0.5, 0.1215], ["C", 0.0, 0.8333, 0.1215], ["C", 0.0, 0.3333, 0.1215], ["Si", 0.1667, 0.6667, 0.1619], ["Si", 0.3333, 0.0, 0.1619], ["Si", 0.1667, 0.1667, 0.1619], ["Si", 0.3333, 0.5, 0.1619], ["Si", 0.5, 0.8333, 0.1619], ["Si", 0.5, 0.3333, 0.1619], ["Si", 0.6667, 0.6667, 0.1619], ["Si", 0.8333, 0.0, 0.1619], ["Si", 0.6667, 0.1667, 0.1619], ["Si", 0.8333, 0.5, 0.1619], ["Si", 0.0, 0.8333, 0.1619], ["Si", 0.0, 0.3333, 0.1619], ["C", 1.0, 0.5, 0.1753], ["C", 0.1667, 0.8333, 0.1753], ["C", 0.0, 0.0, 0.1753], ["C", 0.1667, 0.3333, 0.1753], ["C", 0.3333, 0.6667, 0.1753], ["C", 0.3333, 0.1667, 0.1753], ["C", 0.5, 0.5, 0.1753], ["C", 0.6667, 0.8333, 0.1753], ["C", 0.5, 1.0, 0.1753], ["C", 0.6667, 0.3333, 0.1753], ["C", 0.8333, 0.6667, 0.1753], ["C", 0.8333, 0.1667, 0.1753], ["Si", 1.0, 0.5, 0.2159], ["Si", 0.1667, 0.8333, 0.2159], ["Si", 0.0, 0.0, 0.2159], ["Si", 0.1667, 0.3333, 0.2159], ["Si", 0.3333, 0.6667, 0.2159], ["Si", 0.3333, 0.1667, 0.2159], ["Si", 0.5, 0.5, 0.2159], ["Si", 0.6667, 0.8333, 0.2159], ["Si", 0.5, 1.0, 0.2159], ["Si", 0.6667, 0.3333, 0.2159], ["Si", 0.8333, 0.6667, 0.2159], ["Si", 0.8333, 0.1667, 0.2159], ["C", 0.1667, 0.6667, 0.2294], ["C", 0.3333, 0.0, 0.2294], ["C", 0.1667, 0.1667, 0.2294], ["C", 0.3333, 0.5, 0.2294], ["C", 0.5, 0.8333, 0.2294], ["C", 0.5, 0.3333, 0.2294], ["C", 0.6667, 0.6667, 0.2294], ["C", 0.8333, 0.0, 0.2294], ["C", 0.6667, 0.1667, 0.2294], ["C", 0.8333, 0.5, 0.2294], ["C", 0.0, 0.8333, 0.2294], ["C", 0.0, 0.3333, 0.2294], ["H", 0.1667, 0.6667, 0.2523], ["H", 0.3333, 0.0, 0.2523], ["H", 0.1667, 0.1667, 0.2523], ["H", 0.3333, 0.5, 0.2523], ["H", 0.5, 0.8333, 0.2523], ["H", 0.5, 0.3333, 0.2523], ["H", 0.6667, 0.6667, 0.2523], ["H", 0.8333, 0.0, 0.2523], ["H", 0.6667, 0.1667, 0.2523], ["H", 0.8333, 0.5, 0.2523], ["H", 0.0, 0.8333, 0.2523], ["H", 0.0, 0.3333, 0.2523], ["Nd", 0.1597, 0.9607, 0.9279], ["Nd", 0.4028, 0.9348, 0.8146], ["O", 0.6851, 0.3524, 0.6225], ["O", 0.9722, 0.9248, 0.724], ["Nd", 0.001, 0.1763, 0.9298], ["O", 0.4915, 0.4902, 0.622], ["O", 0.2073, 0.1995, 0.7115], ["O", 0.5339, 0.1746, 0.8208], ["Ge", 0.4043, 0.926, 0.8953], ["Nd", 0.3269, 0.9043, 0.6573], ["Nd", 0.1751, 0.5117, 0.8327], ["O", 0.0547, 0.5265, 0.8749], ["O", 0.9337, 0.9368, 0.8115], ["Ge", 0.0702, 0.92, 0.7942], ["Ge", 0.0174, 0.111, 0.7174], ["O", 0.003, 0.0032, 0.9624], ["O", 0.7493, 0.2196, 0.7671], ["O", 0.8921, 0.6235, 0.8735], ["Nd", 0.834, 0.4873, 0.6566], ["O", 0.4011, 0.1285, 0.681], ["O", 0.7203, 0.2601, 0.6793], ["O", 0.6467, 0.8286, 0.9638], ["O", 0.7474, 0.3068, 0.8637], ["O", 0.5889, 0.4464, 0.8479], ["Ge", 0.595, 0.1104, 0.7473], ["O", 0.9277, 0.1413, 0.8471], ["O", 0.0011, 0.7363, 0.7897], ["O", 0.8893, 0.3121, 0.9132], ["O", 0.5257, 0.5159, 0.9031], ["O", 0.5052, 0.9957, 0.9662], ["O", 0.2212, 0.7891, 0.9003], ["O", 0.0872, 0.8982, 0.872], ["Ge", 0.0931, 0.7306, 0.8699], ["O", 0.8401, 0.1706, 0.6227], ["O", 0.1695, 0.2598, 0.8039], ["O", 0.8631, 0.7309, 0.6723], ["O", 0.5111, 0.9994, 0.6244], ["O", 0.5198, 0.5012, 0.9628], ["O", 0.979, 0.4922, 0.9644], ["Ge", 0.5434, 0.8156, 0.7178], ["O", 0.2308, 0.034, 0.8164], ["Nd", 0.2064, 0.4324, 0.7599], ["Ge", 0.8392, 0.7549, 0.7102], ["Ge", 0.3014, 0.2087, 0.7908], ["O", 0.9481, 0.1157, 0.6837], ["O", 0.3245, 0.1515, 0.6232], ["O", 0.8432, 0.6171, 0.7281], ["Nd", 0.7235, 0.0477, 0.6612], ["O", 0.2865, 0.4648, 0.668], ["O", 0.3226, 0.6601, 0.6238], ["O", 0.4095, 0.0767, 0.9105], ["Nd", 0.4768, 0.3132, 0.9302], ["O", 0.4874, 0.9468, 0.8628], ["O", 0.1306, 0.9498, 0.6686], ["Ge", 0.8273, 0.3583, 0.9455], ["O", 0.6112, 0.0125, 0.7176], ["O", 0.7852, 0.464, 0.8109], ["O", 0.5472, 0.2333, 0.7293], ["Ge", 0.6581, 0.3355, 0.8347], ["O", 0.8342, 0.9401, 0.9063], ["Ge", 0.205, 0.6384, 0.7076], ["Nd", 0.2142, 0.2048, 0.6589], ["O", 0.6285, 0.9191, 0.811], ["O", 0.7679, 0.4519, 0.9188], ["O", 0.6043, 0.4423, 0.6804], ["O", 0.6757, 0.7615, 0.7049], ["O", 0.1271, 0.5882, 0.6719], ["O", 0.8588, 0.6809, 0.6223], ["Nd", 0.7232, 0.7087, 0.9271], ["O", 0.1557, 0.3261, 0.964], ["O", 0.194, 0.7422, 0.8386], ["O", 0.174, 0.8356, 0.9648], ["O", 0.3247, 0.1571, 0.964], ["O", 0.2464, 0.8175, 0.7068], ["Nd", 0.271, 0.0246, 0.7258], ["O", 0.4259, 0.0012, 0.7637], ["O", 0.838, 0.6822, 0.9639], ["O", 0.1588, 0.3413, 0.6223], ["Ge", 0.87, 0.444, 0.8873], ["O", 0.1408, 0.8203, 0.6225], ["Nd", 0.541, 0.6275, 0.6605], ["O", 0.6626, 0.3204, 0.9651], ["Ge", 0.184, 0.5038, 0.643], ["O", 0.1884, 0.1742, 0.9048], ["O", 0.5093, 0.8605, 0.9145], ["O", 0.3465, 0.6816, 0.9645], ["Ge", 0.5033, 0.5296, 0.8665], ["O", 0.5937, 0.8311, 0.7551], ["Ge", 0.5707, 0.2724, 0.6916], ["Nd", 0.895, 0.1412, 0.7957], ["O", 0.3593, 0.6569, 0.796], ["O", 0.0826, 0.5229, 0.7334], ["Ge", 0.4926, 0.8403, 0.9515], ["O", 0.9979, 0.9895, 0.6236], ["O", 0.0016, 0.1957, 0.748], ["O", 0.036, 0.4142, 0.7912], ["O", 0.0212, 0.4952, 0.6233], ["Ge", 0.5522, 0.7553, 0.7898], ["Nd", 0.1298, 0.1226, 0.856], ["Nd", 0.7151, 0.9602, 0.8666], ["O", 0.3645, 0.644, 0.7224], ["Ge", 0.9955, 0.8432, 0.6434], ["O", 0.1584, 0.047, 0.7666], ["Nd", 0.7964, 0.6789, 0.8268], ["Nd", 0.8882, 0.4939, 0.7653], ["O", 0.8284, 0.1939, 0.964], ["O", 0.6269, 0.6474, 0.7951], ["O", 0.5011, 0.8233, 0.6788], ["O", 0.6329, 0.7134, 0.8593], ["O", 0.3248, 0.4466, 0.8557], ["O", 0.6666, 0.8279, 0.6259]]}, "definitions": "The barrier for holes is the channel's valence edge less the insulator's, and that for electrons is the insulator's conduction edge less the channel's. By our own rule, the glass's valence edge passes over one filled level for every 20 anions, which in oxides usually puts it 0.2 to 0.7 eV under the highest, and with nitrogen can put it further. Its conduction edge passes over up to as many empty levels that are spread over fewer than ten atoms.", "notes_on_the_results": {"why_null": "Most of this design's stacks have no gap, so charge can cross their interfaces and pin the line-up. The mean barriers are left null, as are those of each stack with no gap."}, "run_times": ["r²SCAN and HSE06 on the channel's crystal in our DFT code (8 atoms): 8 s on 16 vCPUs (Intel Xeon).", "melt, quench and vibrations of the glass with PET-MAD, 6 runs (99 atoms): 1,148 to 1,833 s each on 4 vCPUs (AMD EPYC, Intel Xeon).", "r²SCAN relaxation of the glass in our DFT code, 6 runs (99 atoms): 255 to 538 s each on 16 vCPUs (AMD EPYC).", "levels of the glass in our DFT code, once with HSE06 and twice with dielectric-dependent PBE0, 6 runs (99 atoms): 263 to 742 s each on 16 vCPUs (AMD EPYC, Intel Xeon).", "melt and quench of the insulator on the channel with PET-MAD, 10 runs (279 atoms): 1,009 to 1,935 s each on 16 vCPUs (AMD EPYC).", "r²SCAN relaxation of the stack in our DFT code, 10 runs (375 atoms): 256 to 653 s each on 16 vCPUs (AMD EPYC, Intel Xeon)."]}